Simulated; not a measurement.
{"formula": "SrZnGa2Sn", "space_group": "Imm2", "property": "Mössbauer parameters", "of": {"nucleus": "119Sn"}, "method": {"name": "r²SCAN", "program": "dft", "known_error": "In our tests its isomer shifts missed 27 measured ones by 0.12 mm/s on average, and its splittings were typically a quarter off, and too large for tin(II)."}, "notes": ["The parameters are for atoms at rest. Velocities are for the γ ray of 23.87 keV. The splitting has the sign of eQVzz, for the excited level's tabulated quadrupole moment Q of −132 mb (Stone, IAEA, INDC(NDS)-0833, 2021).", "The isomer shift is against CaSnO₃ or SnO₂, from the density at the nucleus by a straight line that is fitted to the measured shifts of 27 sites. How well it ranks similar crystals hasn't been tested.", "Spin–orbit coupling is left out, which can move the gradients at and beside Sn. In our tests it moved some heavy elements' by next to nothing, and Bi's in Bi₂Se₃ by over half."], "structure": {"cell": {"a": 4.502, "b": 4.561, "c": 11.054}, "sites": [["Sr", "2a", 0, 0, 0], ["Zn", "2a", 0, 0, 0.384], ["Ga", "2a", 0, 0, 0.6066], ["Ga", "2b", 0, 0.5, 0.7494], ["Sn", "2b", 0, 0.5, 0.2511]], "relaxed_in": "r²SCAN", "starting_structure": "a calculated one from the Alexandria database"}, "values": {"sites": {"Sn": {"isomer_shift_mm_per_s": 2.08, "quadrupole_splitting_mm_per_s": 1.11, "Vzz_1e21_V_per_m2": -13.1, "asymmetry": 0.36, "Vzz_axis": "along c"}}}, "ground_state": {"method": "r²SCAN", "program": "dft", "energy_above_hull_meV_per_atom": 35, "magnetic_order": "none"}, "notes_on_the_results": {"notes": ["By Löwdin's projections, Sn's valence shell holds 1.35 s and 2.81 p electrons, of which the p orbital along the axis of Vzz holds 1.07 electrons, and the two across it 0.87 each on average. These counts move charge from anions to cations, so they compare only between sites with like neighbours, and to about 0.03 electron. In our tests an imbalance of under 0.2 electron followed the gradient poorly. In a few test crystals an s electron was worth about +3.6 mm/s of shift, and a p electron −0.4."]}, "run_times": {"this_property": ["r²SCAN single point with electric field gradients (5 atoms, 3,600 k-points): 26 s on 16 vCPUs (AMD EPYC).", "r²SCAN single point with electric field gradients (5 atoms, 1,600 k-points): 47 s on 4 vCPUs (AMD EPYC).", "r²SCAN single point (5 atoms, 864 k-points): 39 s on 4 vCPUs (AMD EPYC).", "Together these used 13 vCPU-minutes."]}}